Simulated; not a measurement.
{"formula": "Ca3Rh(CN)3", "space_group": "P6_3/m", "property": "relaxed structure and formation energy", "method": {"name": "r²SCAN", "program": "dft", "known_error": "On compounds other than oxides and halides in our tests, it missed measured formation enthalpies by 0.06 eV per atom and volumes by 1.6% on average. Its competing phases and elements may have used any of our builds. Put on one zero, their energies agreed within 0.13 meV per atom in nine of ten, but about one magnetic run in fifty ended in another state."}, "notes": ["The hull is built from a list of measured and predicted phases of these elements, in the same method. Most of those were relaxed by a learned potential and then loosely by DFT, which in a few left the potential's cell as it was.", "In our tests the cohesive energies of 22 transition metals missed by 0.4 eV per atom on average, and a compound carries its elements' errors in proportion.", "Our list of phases has no other structure of this formula, so none was compared."], "structure": {"cell": {"a": 8.543, "c": 5.084}, "sites": [["Ca", "6h", 0.357, 0.0585, 0.25], ["Rh", "2c", "1/3", "2/3", 0.25], ["C", "6h", 0.1313, 0.7, 0.25], ["N", "6h", 0.0157, 0.7452, 0.25]], "relaxed_in": "r²SCAN", "before_relaxation": {"source": "a guess, made by putting other elements into a known structure and scaling its cell", "space_group": "P6_3/m", "cell": {"a": 8.384, "c": 5.324}, "sites": [["Ca", "6h", 0.3786, 0.0701, 0.25], ["Rh", "2c", "1/3", "2/3", 0.25], ["C", "6h", 0.1444, 0.7, 0.25], ["N", "6h", 0.0296, 0.7304, 0.25]]}}, "values": {"formation_energy_eV_per_atom": -0.716, "energy_above_hull_meV_per_atom": 40, "cohesive_energy_eV_per_atom": 5.61, "band_gap_eV": 0.84, "gap_is_direct": false, "least_direct_gap_eV": 1.23, "density_g_per_cm3": 3.11, "volume_Å3_per_atom": 16.07, "magnetic_order": "none", "dimensions_of_bonding": 3, "is_polar": false, "nearest_neighbours_Å": {"C–N": 1.23, "Rh–C": 1.89, "Ca–N": 2.37}, "neighbours": {"Ca": "4 N (1 at 2.37, 2 at 2.62 and 1 at 2.80 Å) and 4 C (2 at 2.62, 1 at 2.68 and 1 at 2.97 Å) [1 more C at 3.45 Å]", "Rh": "3 C at 1.89 Å [RhC₃ trigonal plane]", "C": "1 N at 1.23 Å, 1 Rh at 1.89 Å (N–C–Rh 172°) and 4 Ca (2 at 2.62, 1 at 2.68 and 1 at 2.97 Å)", "N": "1 C at 1.23 Å and 4 Ca (1 at 2.37, 2 at 2.62 and 1 at 2.80 Å)"}, "shortest_distances_of_other_pairs_Å": {"Ca–Rh": 3.25, "Ca–Ca": 3.81}, "lowest_mixture_of_other_formulas": [{"formula": "CaCN2", "space_group": "R-3m", "share_of_atoms": 0.6, "formation_energy_eV_per_atom": -1.025, "structure_is_from": "the Materials Project"}, {"formula": "Ca2RhC2", "space_group": "P-3m1", "share_of_atoms": 0.333, "formation_energy_eV_per_atom": -0.359, "structure_is_by_analogy": true}, {"formula": "CaRh2", "space_group": "P6_3/mmc", "share_of_atoms": 0.05, "formation_energy_eV_per_atom": -0.448, "structure_is_by_analogy": true}, {"formula": "C", "share_of_atoms": 0.017}], "energy_above_that_mixture_meV_per_atom": 40}, "notes_on_the_results": {"notes": ["DFT reaches this structure both by itself and after a learned potential has taken the relaxation's first steps. No distortion of lower symmetry was looked for, except any that an order of spins or orbitals brings, so the crystal may be unstable against one.", "Through its 4 N, Ca shares edges with 4 Ca, and corners with 4 Ca (Ca–N–Ca 143 to 152°). That count leaves out Rh and C.", "The formation energy is relative to fcc Ca, fcc Rh, graphite and N₂ molecules.", "No moments survive from a start with parallel spins.", "The band gap is indirect, from a point near k = (0.3, 0.33, 0.23) to Γ. The least direct gap lies at Γ. Here k is in the reciprocal axes of the conventional cell.", "At its size, the gap in r²SCAN is typically 20 to 40% too narrow, by our tests, and can be under half the real one."]}, "run_times": {"relaxation_and_ground_state": ["The learned potential PET-MAD, first guess at the structure, which DFT may not use (20 atoms): 15 s on 4 vCPUs (AMD EPYC).", "r²SCAN single point, 3 runs (20 atoms): from 19 s (45 k-points, spin-polarised) to 26 s (200 k-points) on 4 vCPUs (AMD EPYC), summing to 64 s.", "r²SCAN single point, 2 runs (20 atoms, 288 k-points): 10 s each on 16 vCPUs (AMD EPYC).", "r²SCAN relaxation, 2 runs (20 atoms): 8 s (45 k-points, 2 steps) and 15 s (96 k-points, 7 steps) on 16 vCPUs (AMD EPYC).", "r²SCAN relaxation (20 atoms, 36 k-points, 8 steps): 22 s on 4 vCPUs (AMD EPYC).", "r²SCAN single point with band energies, 3 runs (20 atoms, 96 k-points): from 8 s (bands at 24 k-points) to 16 s (bands at 87 k-points) on 16 vCPUs (AMD EPYC), summing to 33 s.", "Together these used 27 vCPU-minutes."]}}